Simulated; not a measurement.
{"formula": "InCr(BO3)2", "space_group": "R-3", "property": "relaxed structure and formation energy", "method": {"name": "r²SCAN+U (U = 1 eV on Cr)", "program": "dft", "known_error": "On oxides and halides with a U in our tests, it missed measured formation enthalpies by 0.03 eV per atom and volumes by 1% on average. Its competing phases and elements may have used one too. Put on one zero, their energies agreed within 0.13 meV per atom in nine of ten, but about one magnetic run in fifty ended in another state."}, "notes": ["A learned potential took the relaxation's first steps, and DFT finished it. No distortion of lower symmetry was looked for, except any that an order of spins or orbitals brings, so the crystal may be unstable against one.", "The hull is built from a list of measured and predicted phases of these elements, in the same method. Most of those were relaxed by a learned potential and then loosely by DFT, which in a few left the potential's cell as it was.", "The energies of the metals with a U, and of O₂, F₂ and Cl₂, each have a shift that is fitted to measured formation enthalpies.", "Our list of phases has no other structure of this formula, so none was compared.", "In our tests on oxides, the gap in r²SCAN with a U missed measured ones by 0.5 eV on average, and was about as often too wide as too narrow.", "r²SCAN+U can choose the wrong magnetic order, or give one to a crystal that really has none."], "caution": "Some of these results are doubtful; see the notes after them.", "structure": {"cell": {"a": 4.711, "c": 14.91}, "sites": [["In", "3a", 0, 0, 0], ["Cr", "3b", 0, 0, 0.5], ["B", "6c", 0, 0, 0.2443], ["O", "18f", 0.0196, 0.3012, 0.2458]], "relaxed_in": "r²SCAN+U (U = 1 eV on Cr)", "before_relaxation": {"source": "a calculated one, made by putting other elements into a structure from the Materials Project or the Crystallography Open Database and relaxing it with the learned potential PET-OMat", "space_group": "R-3", "cell": {"a": 4.766, "c": 15.165}, "sites": [["In", "3a", 0, 0, 0], ["Cr", "3b", 0, 0, 0.5], ["B", "6c", 0, 0, 0.2441], ["O", "18f", 0.0181, 0.2993, 0.2457]]}}, "values": {"formation_energy_eV_per_atom": -2.464, "energy_above_hull_meV_per_atom": 0, "band_gap_eV": 3.52, "gap_is_direct": false, "least_direct_gap_eV": 3.53, "density_g_per_cm3": 4.94, "volume_Å3_per_atom": 9.55, "magnetic_order": "ferromagnetic", "kind_of_order_is_decided_in_this_method": false, "net_moment_μB_per_formula_unit": 3.0, "dimensions_of_bonding": 3, "is_polar": false, "nearest_neighbours_Å": {"B–O": 1.38, "Cr–O": 2.0, "In–O": 2.18}, "neighbours": {"In": "6 O at 2.18 Å [InO₆ octahedron]", "Cr": "6 O at 2.00 Å [CrO₆ octahedron]", "B": "3 O at 1.38 Å", "O": "1 B at 1.38 Å, 1 Cr at 2.00 Å and 1 In at 2.18 Å"}, "shortest_distances_of_other_pairs_Å": {"In–Cr": 3.68}, "lowest_mixture_of_other_formulas": [{"formula": "CrBO3", "space_group": "R-3c", "share_of_atoms": 0.5, "formation_energy_eV_per_atom": -2.55, "structure_is_from": "the Materials Project"}, {"formula": "InBO3", "space_group": "R-3c", "share_of_atoms": 0.5, "formation_energy_eV_per_atom": -2.376, "structure_is_from": "the Materials Project"}], "energy_above_that_mixture_meV_per_atom": -1}, "notes_on_the_results": {"notes": ["Through its 6 O, In shares corners with 6 Cr and 6 B. Through its 6 O, Cr shares corners with 6 In and 6 B. Through its 3 O, B shares corners with 3 In and 3 Cr.", "The formation energy is relative to tetragonal In, Cr's fitted energy, α-rhombohedral B and O₂'s fitted energy.", "The magnetic order is undecided, since the lowest states are too close to rank with confidence.", "The gap depends on the order: in r²SCAN+U and on the same k-points, another state, with opposed spins and no net moment, has a gap that is 0.18 eV wider.", "Occupations of the d shells' natural orbitals, out of 1 for each spin, with U = 1 eV on Cr: Cr, majority 0.98 × 3, 0.29 × 2 and minority 0.22 × 2, 0.08, 0.06 × 2.", "The band gap is indirect, from a point near k = (0.46, −0.17, 0.75) to a point near k = (0.43, −0.28, 0.92). At their nearest, the two edges' k-points lie 0.21 Å⁻¹ apart. Both edges of the gap belong to the majority spin. The least direct gap within one spin lies at a point near k = (0.43, −0.23, 0.84). Here k is in the reciprocal axes of the conventional cell."]}, "run_times": {"relaxation_and_ground_state": ["r²SCAN+U single point, 8 runs: from 4 s (10 atoms, 100 k-points, spin-polarised) to 11 s (10 atoms, 448 k-points, spin-polarised) on 4 vCPUs (AMD EPYC), summing to 45 s.", "r²SCAN+U single point, 6 runs (spin-polarised): from 5 s (20 atoms, 54 k-points, light settings) to 38 s (40 atoms, 128 k-points) on 16 vCPUs (AMD EPYC), summing to 84 s.", "r²SCAN+U relaxation (10 atoms, 100 k-points, spin-polarised, 6 steps): 6 s on 16 vCPUs (AMD EPYC).", "r²SCAN+U single point with band energies, 3 runs (10 atoms, 8×8×8 k-mesh, spin-polarised): from 8 s (bands at 38 k-points) to 10 s (bands at 57 k-points) on 16 vCPUs (AMD EPYC), summing to 28 s.", "Together these used 34 vCPU-minutes."]}}